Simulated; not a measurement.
{"formula": "RbCrO3Cl", "space_group": "P2_1/c", "property": "electronic permittivity and Born charges", "method": {"name": "HSE06 perturbation theory, with the ions held, on the structure from r²SCAN", "program": "dft", "known_error": "In our tests of HSE06 on 19 crystals without moments, the electronic permittivity was typically 2% from the measured one, and at worst 35% too low."}, "notes": ["The indices and the reflectance, at normal incidence, hold well below the gap and above the vibrations, and the polarisability is by Clausius and Mossotti's relation. A single permittivity is a mean over directions, and the single index and the reflectance follow from the mean electronic permittivity. The principal indices are listed lowest first, and the birefringence is their spread.", "Tensors have x along a and y in the plane of a and b, and a Born tensor is that of the atom at its site's listed position, with a row for each direction of the field. An element's sites are numbered in the structure's order.", "The structure's stability wasn't tested in HSE06.", "The remaining notes are on the crystal's structure and ground state.", "In a chromate or an alkali metal's vanadate, the gap in r²SCAN can be too wide, as four were by 15 to 23% in our tests."], "structure": {"cell": {"a": 8.038, "b": 7.583, "c": 8.023, "beta": 90.9}, "sites": [["Rb", "4e", 0.1833, 0.1446, 0.1353], ["Cr", "4e", 0.2223, 0.6275, 0.1299], ["Cl", "4e", 0.4521, 0.7213, 0.6411], ["O", "4e", 0.0718, 0.7341, 0.6178], ["O", "4e", 0.2072, 0.5113, 0.2953], ["O", "4e", 0.2233, 0.5011, 0.9707]], "relaxed_in": "r²SCAN", "starting_structure": "a measured one from the Crystallography Open Database"}, "values": {"electronic_permittivity": 2.62, "refractive_index": 1.62, "principal_refractive_indices": [1.599, 1.627, 1.63], "birefringence": 0.031, "reflectance_below_the_gap": 0.056, "electronic_polarisability_Å3_per_formula_unit": 10.2, "electronic_permittivity_tensor": [[2.65, 0, 0.01], [0, 2.65, 0], [0.01, 0, 2.56]], "born_charges_e": [{"site": "Rb", "mean": 1.4, "tensor": [[1.34, -0.08, 0], [-0.07, 1.49, -0.15], [-0.01, -0.04, 1.35]]}, {"site": "Cr", "mean": 2.6, "tensor": [[2.5, -0.13, 0.04], [-0.05, 2.63, -0.14], [0.03, 0, 2.68]]}, {"site": "Cl", "mean": -0.68, "tensor": [[-1.17, 0.5, -0.05], [0.52, -0.6, 0], [-0.04, 0.01, -0.27]]}, {"site": "O1", "mean": -1.14, "tensor": [[-1.6, -0.81, -0.1], [-0.85, -1.34, -0.1], [-0.1, -0.06, -0.48]]}, {"site": "O2", "mean": -1.13, "tensor": [[-0.58, -0.09, 0.02], [-0.15, -1.12, 0.87], [0.1, 0.84, -1.69]]}, {"site": "O3", "mean": -1.05, "tensor": [[-0.5, -0.02, 0.09], [-0.07, -1.06, -0.77], [0.02, -0.9, -1.59]]}]}, "ground_state": {"method": "r²SCAN", "program": "dft", "energy_above_hull_meV_per_atom": 5, "magnetic_order": "none"}, "run_times": {"this_property": ["HSE06 single point (24 atoms, 8 k-points): 24 s on 16 vCPUs (Intel Xeon).", "HSE06 DFPT permittivity and Born charges with their ground state (24 atoms, 8 k-points, further k-points of its own for the field's response): 76 s on 16 vCPUs (AMD EPYC).", "Together these used 27 vCPU-minutes."]}}